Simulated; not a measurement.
{"series": "Capture at the levels of La_Zr–Y_Hf in Hf₀.₅Zr₀.₅O₂ in hafnia's polar orthorhombic form, with Hf and Zr in alternate (001) planes", "what_changes": "the charge", "about": "These values are gathered from the members' own records, and the series may have further members that aren't given here. A pair of members is compared in the methods that have both. The methods disagree on it if two put it in opposite orders, each by more than any stated margin, and it's otherwise too close to tell if one is within that margin. Signs are counted likewise. A percentage is null where the mean size is within the margin. Agreement between methods doesn't show that they're right.", "quantities": [{"quantity": "the level above the valence band, in eV", "methods_and_checks": ["DFT, in supercells of 120 to 224 sites, with the screened hybrid HSE06, r²SCAN with 1/ε∞ of exact exchange (DD-r²SCAN), the middle-range hybrid HISS and plain r²SCAN. Each has its own band edges and its own curves, along the line between the two charges' minima. A small v is a vacancy. HSE06's levels passed their lab check, missing 55 measured ones, mostly in Si, Ge and GaN, by 0.13 eV on average (10% of the gap), while HISS's and r²SCAN's failed it. HSE06's differences within a host missed by 0.14 eV, nearly their own mean size, its only three in oxides were about 0.4 eV too shallow, and no gate oxide or silicon nitride was checked."], "members": [{"member": "(+2/+1)", "note": "Its own record has further notes. It's outside the gap in r²SCAN.", "HSE06": 0.48, "DD-r²SCAN": 0.87, "HISS": 0.99, "r²SCAN": -0.12}, {"member": "(+1/0)", "note": "Its own record has further notes.", "HSE06": 0.67, "DD-r²SCAN": 1.02, "HISS": 1.05, "r²SCAN": 0.07}, {"member": "(0/-1)", "note": "-1 is never the stable charge. Its own record has further notes.", "HSE06": 1.33, "DD-r²SCAN": 1.53, "HISS": 1.91, "r²SCAN": 0.3}, {"member": "(-1/-2)", "note": "-1 is never the stable charge. Its own record has further notes.", "HSE06": 0.85, "DD-r²SCAN": 1.21, "HISS": 1.3, "r²SCAN": 0.25}], "agreement": {"margin": 0.03, "all methods": {"on_each_member's_sign": {"agree": 3}, "on_each_pair's_order": {"agree": 6, "disagree": 0}}, "DD-r²SCAN against HSE06": {"on_each_member's_sign": {"agree": 4, "disagree": 0}, "on_each_pair's_order": {"agree": 6, "disagree": 0}, "mean_difference": 0.325, "mean_absolute_difference_as_percent_of_the_mean_size": 39.0, "mean_absolute_difference_in_changes_between_members_as_percent_of_their_mean_size": 21.2}, "HISS against HSE06": {"on_each_member's_sign": {"agree": 4, "disagree": 0}, "on_each_pair's_order": {"agree": 6, "disagree": 0}, "mean_difference": 0.48, "mean_absolute_difference_as_percent_of_the_mean_size": 57.7, "mean_absolute_difference_in_changes_between_members_as_percent_of_their_mean_size": 24.2}, "r²SCAN against HSE06": {"on_each_member's_sign": {"agree": 3}, "on_each_pair's_order": {"agree": 6, "disagree": 0}, "mean_difference": -0.708, "mean_absolute_difference_as_percent_of_the_mean_size": 85.0, "mean_absolute_difference_in_changes_between_members_as_percent_of_their_mean_size": 47.3}}}, {"quantity": "the mean of the two charges' relaxation energies, in eV", "methods_and_checks": ["DFT, in supercells of 120 to 224 sites, with the screened hybrid HSE06, r²SCAN with 1/ε∞ of exact exchange (DD-r²SCAN), the middle-range hybrid HISS and plain r²SCAN. Each has its own band edges and its own curves, along the line between the two charges' minima. A small v is a vacancy. These missed their lab check: 20 in HSE06, mostly in GaN, were too large by 0.17 eV on average (53% of their mean), as an offset and not a factor, though changes within a host were good to 28%."], "members": [{"member": "(+2/+1)", "note": "Its own record has further notes. HSE06's, DD-r²SCAN's and r²SCAN's rest on an extended curve.", "HSE06": 1.2, "DD-r²SCAN": 1.26}, {"member": "(+1/0)", "note": "Its own record has further notes. HSE06's, DD-r²SCAN's, HISS's and r²SCAN's rest on an extended curve.", "HSE06": 1.3, "DD-r²SCAN": 1.34, "HISS": 1.43}, {"member": "(0/-1)", "note": "-1 is never the stable charge. Its own record has further notes. HSE06's, DD-r²SCAN's, HISS's and r²SCAN's rest on an extended curve. In HSE06 and r²SCAN the relaxation energy of La_Zr–Y_Hf(0) is from a calculated point that the curves leave out, where the carrier has partly spread.", "HSE06": 3.15, "DD-r²SCAN": 3.19, "HISS": 3.71}, {"member": "(-1/-2)", "note": "-1 is never the stable charge. Its own record has further notes. HSE06's, DD-r²SCAN's and r²SCAN's rest on an extended curve.", "DD-r²SCAN": 1.39, "HISS": 1.52}]}, {"quantity": "the classical barrier to capturing an electron, in eV, where the level is in the gap and the curves give one under 2.5", "methods_and_checks": ["DFT, in supercells of 120 to 224 sites, with the screened hybrid HSE06, r²SCAN with 1/ε∞ of exact exchange (DD-r²SCAN), the middle-range hybrid HISS and plain r²SCAN. Each has its own band edges and its own curves, along the line between the two charges' minima. A small v is a vacancy. These missed their lab check: half of 16 in HSE06 were 0.12 to 2.3 eV where the measured activation energy is under 0.09, so a high one doesn't show that the real capture is slow."], "members": [{"member": "(+2/+1)", "note": "Its own record has further notes. HSE06's is over 2.5."}, {"member": "(+1/0)", "note": "Its own record has further notes."}, {"member": "(0/-1)", "note": "-1 is never the stable charge. Its own record has further notes. HSE06's is 0.0 to 0.1, by where the extension begins. HISS's rests on an extended curve.", "HISS": 0.0}, {"member": "(-1/-2)", "note": "-1 is never the stable charge. Its own record has further notes."}]}, {"quantity": "the classical barrier to capturing a hole, in eV, where the level is in the gap and the curves give one under 2.5", "methods_and_checks": ["DFT, in supercells of 120 to 224 sites, with the screened hybrid HSE06, r²SCAN with 1/ε∞ of exact exchange (DD-r²SCAN), the middle-range hybrid HISS and plain r²SCAN. Each has its own band edges and its own curves, along the line between the two charges' minima. A small v is a vacancy. These missed their lab check: half of 16 in HSE06 were 0.12 to 2.3 eV where the measured activation energy is under 0.09, so a high one doesn't show that the real capture is slow."], "members": [{"member": "(+2/+1)", "note": "Its own record has further notes. DD-r²SCAN's rests on an extended curve.", "HSE06": 0.09, "DD-r²SCAN": 0.02, "HISS": 0.02}, {"member": "(+1/0)", "note": "Its own record has further notes. HSE06's, DD-r²SCAN's, HISS's and r²SCAN's rest on an extended curve.", "HSE06": 0.05, "DD-r²SCAN": 0.01, "HISS": 0.02}, {"member": "(0/-1)", "note": "-1 is never the stable charge. Its own record has further notes. r²SCAN's rests on an extended curve."}, {"member": "(-1/-2)", "note": "-1 is never the stable charge. Its own record has further notes. HSE06's, DD-r²SCAN's and r²SCAN's rest on an extended curve.", "HSE06": 0.01, "DD-r²SCAN": 0.0, "HISS": 0.0, "r²SCAN": 0.07}]}]}